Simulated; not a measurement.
{"formula": "Tl2SrNpBr8", "space_group": "P2/m", "property": "refractive index and optical absorption", "method": {"name": "r²SCAN+rVV10 by independent particles, moved to HSE06's gap, without excitons, local fields, phonons or spin–orbit coupling", "program": "dft", "known_error": "We have no test on magnets, and in our tests on 54 other crystals with direct gaps over 1.2 eV, it missed the refractive index measured below the gap by 3% on average."}, "notes": ["In a magnet one shift for all transitions is crude, and those within an ion's own shell, which colour many such crystals, are missing. With Tl and Np, spin–orbit coupling could lower the edge by anything from almost nothing to about 1.2 eV, and no value from this spectrum is corrected for that. If p, d or f levels of Tl and Np form a band edge, spin–orbit coupling mixes them, which can brighten a weak or forbidden transition, though not one that parity forbids, and can shrink the spread between polarisations. r²SCAN+rVV10 misplaces the f levels of Np, so the transitions from or to them are unreliable.", "Spin–orbit coupling, which is left out, splits a partly filled f shell, and may change the gap and this spectrum markedly.", "The onsets share the error of HSE06's gap. We have no test on such magnets, and in our tests on four magnetic dioxides of actinides HSE06 missed the measured gap by 0.3 eV on average.", "Coordinates of k are in the reciprocal axes of the conventional cell.", "The remaining notes are on the crystal's structure and ground state.", "A partly filled 5f shell has several states in r²SCAN, and a calculation can end in one that is up to 0.1 eV per atom above the lowest, with another gap and another ranking of the magnetic orders.", "The ground state's moments on neptunium are the spins alone, without the orbital moments that spin–orbit coupling brings. The real moments on neptunium, and their order, may be quite different, or they may vanish.", "r²SCAN puts the filled 5f levels of neptunium too high and the empty ones too low, so the real gap may be much wider than r²SCAN's, as it was by 1.5 to 2 eV in our tests of three dioxides.", "r²SCAN+rVV10 can choose the wrong magnetic order, or give one to a crystal that really has none."], "caution": "The crystal's structure or ground state is in some doubt; see the notes after the results.", "structure": {"cell": {"a": 7.501, "b": 8.958, "c": 6.787, "beta": 94.46}, "sites": [["Tl", "2i", 0, 0.2498, 0], ["Sr", "1g", 0.5, 0, 0.5], ["Np", "1h", 0.5, 0.5, 0.5], ["Br", "2m", 0.2714, 0, 0.1216], ["Br", "2n", 0.3106, 0.5, 0.1441], ["Br", "4o", 0.2732, 0.2737, 0.6191]], "relaxed_in": "r²SCAN+rVV10", "starting_structure": "a calculated one from the Alexandria database"}, "values": {"refractive_index_at_long_wavelengths": 1.94, "electronic_permittivity": 3.78, "refractive_index_at_589_nm": 2.18, "refractive_index_at_589_nm_by_polarisation": {"at 39° from c": 2.04, "along b": 2.09, "at 43° from a": 2.4}, "birefringence_at_long_wavelengths": 0.118, "birefringence_at_589_nm": 0.361, "abbe_number": null, "onset_of_direct_absorption_at_1_per_μm_eV": 2.13, "onset_above_band_gap_eV": 0.14, "onset_of_direct_absorption_at_10_per_μm_eV": 4.79, "direct_absorption_at_589_nm_per_μm": 0.44, "efficiency_of_an_ideal_solar_cell_0.5_μm_thick_by_direct_absorption_percent": 17.4}, "ground_state": {"method": "r²SCAN+rVV10", "program": "dft", "energy_above_hull_meV_per_atom": 88, "magnetic_order": "ferromagnetic", "kind_of_order_is_decided_in_this_method": false}, "notes_on_the_results": {"notes": ["Every transition is moved up by 0.82 eV, which makes the least direct gap 2.05 eV, as in HSE06. The band gap in HSE06 is 1.99 eV, and without a phonon or the flip of a spin nothing is absorbed between the two.", "The transition across r²SCAN+rVV10's least direct gap, at the zone-boundary point k = (0.5, 0.5, 0), is forbidden or nearly so: its Kane energy 2|p|²/m is under 0.01 eV. The first transition at that point whose mean Kane energy is 1 eV or more lies 2.80 eV higher.", "Some polarisation reaches 1 per μm at 2.10 eV, and at 2.18 eV all of them do, a spread of 0.08 eV. The first polarisation lies at 33° from a and the last at 39° from a, 72° apart.", "Up to 9 eV, the mean ε₂, smoothed by 0.1 eV, has 5 peaks, of which the lowest in energy and the most prominent are 0.89 at 2.3 eV, 1.0 at 3.3 eV, 3.1 at 5.5 eV and 5.3 at 7.0 eV.", "Light of 589 nm lies above the direct gap, so the index there is the real part of a complex one, which we haven't tested and which can change fast with the wavelength. The mean index doesn't rise from 656 nm to 486, where it is 2.05 and 1.98, so it has no Abbe number.", "Sunlight (AM1.5G) offers 14.7 mA/cm² above the band gap of 1.99 eV, of which a film 500 nm thick on a mirror, with no reflection at its front, absorbs 11.2 by direct transitions. With only the radiative loss of a perfect absorber with that gap, a film's efficiency would be 17.4%.", "The remaining notes are on the crystal's structure and ground state.", "The magnetic order is undecided, since the lowest states are too close to rank with confidence.", "The magnetic order is in doubt, since the runs that ranked the orders may have filled the orbitals differently."]}, "run_times": {"this_property": ["HSE06 single point with band energies, 2 runs (12 atoms, 20 k-points, bands at 7 k-points, spin-polarised): 6.6 to 7.4 min each on 16 vCPUs (Intel Xeon).", "PBEsol+U single point, 2 runs (12 atoms, 8 k-points, spin-polarised): 16 s to 2.5 min each on 4 vCPUs (Intel Xeon).", "PBEsol+U search for the lowest filling of the orbitals (12 atoms, 8 k-points, spin-polarised, light settings): 3.4 min on 4 vCPUs (Intel Xeon).", "r²SCAN+rVV10 single point with independent-particle optics, 2 runs (12 atoms, 90 k-points, spin-polarised): 2.1 min (1 k-point for the optics, 39 empty bands) and 10 min (94 empty bands, k·p interpolation between the k-points) on 16 vCPUs (Intel Xeon).", "Together these used 7.5 vCPU-hours."]}}